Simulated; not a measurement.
{"formula": "La2Mg4PtAg", "space_group": "Amm2", "property": "surface energy and work function", "of": {"face": "(0 0 1)", "terminations": ["half a plane of La, with La at 1.23 Å, 2 Mg at 2.24 Å and Pt at 2.98 Å beneath it as cut", "half a plane of La, with 2 Mg at 0.99 Å and Ag at 1.79 Å beneath it as cut"]}, "method": {"name": "r²SCAN on a slab", "program": "dft", "known_error": "In our r²SCAN tests, work functions were 0.2 eV too low on average and up to 0.7 (37 faces of 16 crystals), and five elements' mean surface energies within 21% of measurement; compounds' are untested."}, "notes": ["The surface stress is rough: in our test on one face of a metal, it went from 0.8 to 1.9 N/m with the mesh and the thickness.", "The cut leaves half of one plane on each side, and a face that ends in a whole plane can have very different values.", "The cut breaks 24.3 La–Mg (3.40 to 3.57 Å), 5.4 Mg–Mg (3.36 Å), 4.0 La–Pt (2.98 to 3.18 Å) and 2.7 La–Ag (3.02 Å) bonds per nm², for the two new faces together.", "The slab's two sides differ, so its energy and stress are their means, and any pair of numbers is in the order of the terminations.", "The slab is bare and stoichiometric. A learned potential (PET-OMat) chose its cut and starting positions, from which r²SCAN relaxed it, with its middle held. A reconstruction may have been missed, and no other thickness was tried.", "The values leave out spin–orbit coupling."], "structure": {"cell": {"a": 8.324, "b": 4.454, "c": 10.516}, "sites": [["La", "2a", 0, 0, 0], ["La", "2b", 0.5, 0, 0.1168], ["Mg", "4c", 0.1878, 0, 0.7132], ["Mg", "4c", 0.2969, 0, 0.4059], ["Pt", "2a", 0, 0, 0.2835], ["Ag", "2b", 0.5, 0, 0.8298]], "relaxed_in": "r²SCAN", "starting_structure": "a calculated one from the Open Quantum Materials Database", "slab": {"atoms": 48, "thickness_A": 15.8, "surface_cell": {"a": 4.45, "b": 16.65, "gamma": 90.0}}}, "values": {"mean_surface_energy_J_per_m2": 0.96, "work_function_eV": [2.52, 2.95], "mean_tensile_surface_stress_averaged_over_directions_N_per_m": 0.9, "outer_atoms_move_out_from_slab_middle_A": [{"La": -0.26}, {"La": -0.14}]}, "ground_state": {"method": "r²SCAN", "program": "dft", "energy_above_hull_meV_per_atom": 5, "magnetic_order": "none"}, "notes_on_the_results": {"notes": ["Another cut of this face gives 0.93 J/m², as the mean of its two sides."]}, "run_times": {"this_property": ["The learned potential PET-OMat, first guess at the structure, which DFT may not use (8 atoms): 8 s on 4 vCPUs (Intel Xeon).", "The learned potential PET-OMat, screening and relaxations of candidate slabs, 3 runs (at most 112 atoms): from 23 s (1 face) to 2.4 min (13 faces) on 16 vCPUs (AMD EPYC), summing to 3.3 min.", "r²SCAN relaxation in a fixed cell, 5 runs (cell with vacuum): from 45 s (16 atoms, 81 k-points, 4 steps) to 2.8 min (32 atoms, 36 k-points, 5 steps) on 16 vCPUs (Intel Xeon), summing to 8.8 min.", "r²SCAN single point, 10 runs: from 21 s (8 atoms, 1,352 k-points) to 2.2 min (48 atoms, 52 k-points, cell with vacuum) on 16 vCPUs (Intel Xeon), summing to 11 min.", "Together these used 6.2 vCPU-hours.", "These runs were for 5 cuts of its faces together."]}}